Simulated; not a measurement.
{"formula": "LiTlTmCl5", "space_group": "C2/c", "property": "effective masses", "method": {"name": "r²SCAN+rVV10 without spin–orbit coupling or phonons, as the bare bands' conductivity masses, averaged over each edge's carriers at 300 K", "program": "Our DFT code and BoltzTraP2 26.3.1", "known_error": "Without spin–orbit coupling, masses in compounds of Tl, Pb, Bi, Po or At can be far off, and in our tests on two lead chalcogenides were about four times the measured ones or more."}, "notes": ["A carrier's mass is the harmonic mean over directions.", "The distance to the next band is the least at one k-point, among the states within 0.1 eV of the edge.", "Spin–orbit coupling on its heavy atoms can change the masses markedly.", "Real 4f levels, which are left out, can lie within the gap, and then take the place of a band edge.", "Coordinates of k are in the reciprocal axes of the conventional cell.", "The remaining notes are on the crystal's structure and ground state.", "Tm is calculated as trivalent, with its 4f electrons held in the core, so their moment and levels are left out. Its PAW file is pslibrary's, regenerated with an added f projector that was set by agreement with VASP.", "Tm's empty 4f level may really lie below the conduction band, and narrow the gap.", "The gap in r²SCAN+rVV10 is usually too narrow, unless a real 4f level lies inside it.", "With spin–orbit coupling a gap in r²SCAN+rVV10 is usually too narrow, so it needn't be nearer the real one than the gap without.", "The ground state's values with spin–orbit coupling are our DFT code's without it, plus the changes that VASP finds in r²SCAN, since our DFT code can't add it with our PAW files that hold 4f electrons in the core."], "caution": "The crystal's structure or ground state is in some doubt; see the notes after the results.", "structure": {"cell": {"a": 8.417, "b": 11.708, "c": 9.57, "beta": 110.45}, "sites": [["Li", "4e", 0, 0.3142, 0.25], ["Tl", "4e", 0, 0.6437, 0.25], ["Tm", "4a", 0, 0, 0], ["Cl", "4e", 0, 0.9165, 0.25], ["Cl", "8f", 0.1121, 0.1983, 0.1085], ["Cl", "8f", 0.191, 0.4305, 0.4428]], "relaxed_in": "r²SCAN+rVV10", "starting_structure": "a calculated one from the Alexandria database"}, "values": {"electron_mass_mₑ": 1.3, "electron_masses_by_direction_mₑ": {"at 20° from a": 0.82, "at 20° from the normal to the ab plane": 1.6, "along b": 2.3}, "electron_density_of_states_mass_mₑ": 2.1, "effective_density_of_conduction_states_at_300_K_per_cm3": 7.8e+19, "conduction_bottom_at": "near k = (0.28, 0, −0.24)", "distance_to_the_next_conduction_band_eV": 0.24, "hole_mass_mₑ": 1.3, "hole_masses_by_direction_mₑ": {"at 18° from the normal to the bc plane": 0.6, "along b": 2.0, "at 18° from c": 7.8}, "hole_density_of_states_mass_mₑ": 1.9, "effective_density_of_valence_states_at_300_K_per_cm3": 6.5e+19, "valence_top_at": "Γ", "distance_to_the_next_valence_band_eV": 0.51}, "ground_state": {"method": "r²SCAN+rVV10", "program": "our DFT code", "energy_above_hull_meV_per_atom": 28, "magnetic_order_without_4f_moments": "none"}, "notes_on_the_results": {"notes": ["The remaining notes are on the crystal's structure and ground state.", "The ground state's band edges weren't searched for again with spin–orbit coupling, so its gap with that may be too wide."]}, "run_times": {"this_property": ["Our DFT code, r²SCAN+rVV10 single point with band energies, 5 runs (16 atoms, 24 k-points): from 13 s (bands at 242 k-points) to 41 s (bands at 320 k-points) on 16 vCPUs (Intel Xeon), summing to 2.3 min.", "Our DFT code, r²SCAN+rVV10 single point with band energies, 2 runs (16 atoms, 24 k-points): 19 s (bands at 1 k-point) and 32 s (bands at 5 k-points) on 4 vCPUs (Intel Xeon).", "BoltzTraP2, band interpolation and Boltzmann transport (16 atoms, 6 bands, 513 irreducible k-points): 16 s on 4 vCPUs (Intel Xeon).", "Together these used 41 vCPU-minutes."]}}